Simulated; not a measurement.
{"formula": "Ba2Ca2SbAsO", "space_group": "I4mm", "property": "band gap under pressure", "method": {"name": "r²SCAN+rVV10, from cells of slightly less and more volume with the shape and atoms relaxed, at 0 K", "program": "dft", "known_error": "In our tests of r²SCAN on nine mostly stiff crystals without moments, the gap's dE/d ln V was on average 1.0 eV from the measured one and its dE/dP 7 meV per GPa, though a soft crystal's error per GPa can be many times that."}, "notes": ["The slopes leave out spin–orbit coupling, which can change them.", "The remaining notes are on the crystal's structure and ground state.", "Without spin–orbit coupling, a narrow gap in r²SCAN+rVV10 of a compound of Sb, Te, Hg or Tl can be too wide as well as too narrow.", "With spin–orbit coupling a gap in r²SCAN+rVV10 is usually too narrow, so it needn't be nearer the real one than the gap without."], "structure": {"cell": {"a": 4.783, "c": 17.33}, "sites": [["Ba", "2a", 0, 0, 0], ["Ba", "2a", 0, 0, 0.3365], ["Ca", "4b", 0, 0.5, 0.1602], ["Sb", "2a", 0, 0, 0.7908], ["As", "2a", 0, 0, 0.5398], ["O", "2a", 0, 0, 0.1581]], "relaxed_in": "r²SCAN+rVV10", "starting_structure": "a calculated one from the Open Quantum Materials Database"}, "values": {"gap_slope_with_pressure_meV_per_GPa": -57.9, "gap_slope_with_log_volume_eV": 2.75, "least_direct_gap_slope_with_log_volume_eV": 2.75, "hydrostatic_bulk_modulus_GPa": 47.4}, "ground_state": {"method": "r²SCAN+rVV10", "program": "dft", "energy_above_hull_meV_per_atom": 8, "band_gap_eV": 0.7, "band_gap_with_spin_orbit_eV": 0.53, "magnetic_order": "none"}, "notes_on_the_results": {"notes": ["With 2% less and more volume (steps of 0.02 in ln V), and the shape and atoms relaxed, the pressure changes by +0.99 and −0.90 GPa, which is a bulk modulus of 47.4 GPa. Each 1% of volume changes a by 0.29% and c by 0.42%.", "The r²SCAN+rVV10 gap changes by −56 meV when squeezed and by +54 meV when stretched, so dE/d ln V is 2.75 eV and dE/dP is −57.9 meV per GPa.", "The gap stays direct, so the least direct gap has nearly the same slope."]}, "run_times": {"this_property": ["r²SCAN+rVV10 relaxation in a fixed cell, 5 runs (7 atoms, 243 k-points): from 10 s (3 steps) to 22 s (5 steps) on 16 vCPUs (AMD EPYC), summing to 69 s.", "r²SCAN+rVV10 single point with band energies, 3 runs (7 atoms, 147 k-points, bands at 27 k-points): 17 s each on 4 vCPUs (AMD EPYC), summing to 51 s.", "Together these used 22 vCPU-minutes."]}}